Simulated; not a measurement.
{"formula": "HfTaCr", "space_group": "Imma", "property": "magnetic ground state among collinear orders", "method": {"name": "r²SCAN", "program": "dft", "known_error": "On metals of V to Ni other than oxides and halides in our tests, it told rightly whether a magnet has a net moment or is an antiferromagnet in 82 of 96, made strong magnets' net moments 14% too large on average, and gave moments to 13 of 22 that have no magnetic order. Its competing phases and elements may have used any of our builds. Put on one zero, their energies agreed within 0.13 meV per atom in nine of ten, but about one magnetic run in fifty ended in another state."}, "notes": ["The moments are spins alone, and a site's is that within a sphere whose radius is about 0.4 of its atom's shortest bond.", "The values with spin–orbit coupling rest on a further run, with no atom moved and the spins started along c. All the others leave it out.", "r²SCAN puts the magnetic metals Cr, Fe and Co too low in energy beside many of their compounds, so one that has been made can seem unstable, most of all where that element is among its competing phases.", "Plain r²SCAN's moments in the antiferromagnetic metals that we tested were about right where the measured ones are large, but 1 to 2 μB too high where those are about 2 μB or less. Plain r²SCAN also gives moments, small or large, to many metals that have no magnetic order."], "caution": "Some of these results are doubtful; see the notes after them.", "structure": {"cell": {"a": 5.233, "b": 5.535, "c": 7.397}, "sites": [["Hf", "4e", 0, 0.25, 0.6243], ["Ta", "4a", 0, 0, 0], ["Cr", "4c", 0.25, 0.25, 0.25]], "relaxed_in": "r²SCAN", "starting_structure": "a guess, made by putting other elements into a structure that a learned potential had relaxed, and scaling its cell"}, "values": {"magnetic_order": "antiferromagnetic", "kind_of_order_is_decided_in_this_method": true, "net_moment_μB_per_formula_unit": 0.0, "site_moments_μB": {"Cr": [2.17, -2.17]}, "with_spin_orbit": {"sizes_of_spin_moments_μB": {"Cr": 2.17}}, "without_it_on_the_same_k_points": {"sizes_of_spin_moments_μB": {"Cr": 2.19}}, "list_of_orders": [{"order": "the ground state's order (spins opposed in all of the Cr–Cr pairs at 2.62 Å and all at 4.62 Å)", "energy_meV_per_magnetic_atom": -174}, {"order": "spins opposed in all of the Cr–Cr pairs at 2.62 Å and none at 4.62 Å", "energy_meV_per_magnetic_atom": -164}, {"order": "spins opposed in all of the Cr–Cr pairs at 2.62 Å and half at 4.62 Å", "energy_meV_per_magnetic_atom": -148}, {"order": "spins opposed in half of the Cr–Cr pairs at 2.62 Å and half at 4.62 Å", "energy_meV_per_magnetic_atom": -43}, {"order": "no moments", "energy_meV_per_magnetic_atom": 0}]}, "ground_state": {"method": "r²SCAN", "program": "dft", "energy_above_hull_meV_per_atom": 65}, "notes_on_the_results": {"notes": ["By their coarse meshes of k-points, the list's energies can be several meV off.", "Spins are opposed in all of the Cr–Cr pairs at 2.62 Å. The spins form alternating (101) layers, 2.1 Å apart.", "This is the lowest state found from 26 collinear starts. The list's distances and energies, per Cr, are from rougher runs with fewer k-points, on one structure close to the final one. With the two compared states relaxed and with the full k-points, this state lies 124 meV per Cr below the state without moments."]}}